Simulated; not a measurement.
{"formula": "Rb2UTa3O12", "space_group": "R-3m", "property": "magnetic ground state among collinear orders", "method": {"name": "r²SCAN", "program": "dft", "known_error": "On oxides and halides that come out as metals without a U in our tests, it told rightly whether a magnet has a net moment or is an antiferromagnet in 25 of 44, and gave moments to 32 of 38 that have no magnetic order. Its competing phases and elements may have used any of our builds. Put on one zero, their energies agreed within 0.13 meV per atom in nine of ten, but about one magnetic run in fifty ended in another state."}, "notes": ["The moments are spins alone, and a site's is that within a sphere whose radius is about 0.4 of its atom's shortest bond.", "A label such as O1 counts that element's sites, in the structure's order.", "The values with spin–orbit coupling rest on a further run, with no atom moved and the spins started along c. All the others leave it out.", "This is the lowest state found from seven collinear starts.", "Without a U, r²SCAN can turn an insulating oxide or halide with moments into a metal.", "r²SCAN can give a metal moments that are too large, or that the real one lacks, and can choose the wrong order."], "caution": "Some of these results are doubtful; see the notes after them.", "values": {"magnetic_order": "ferromagnetic", "kind_of_order_is_decided_in_this_method": false, "net_moment_μB_per_formula_unit": 0.72, "magnetisation_T": 0.028, "site_moments_μB": {"O1": 0.06, "O2": 0.07}, "spin_polarisation_at_fermi_level_percent": -39, "with_spin_orbit": {"net_spin_moment_μB_per_formula_unit": 0.44}, "without_it_on_the_same_k_points": {"net_spin_moment_μB_per_formula_unit": 0.81}}, "structure": {"cell": {"a": 7.42, "c": 18.942}, "sites": [["Rb", "6c", 0, 0, 0.3936], ["U", "3a", 0, 0, 0], ["Ta", "9d", 0.5, 0, 0.5], ["O", "18h", 0.1255, 0.8745, 0.184], ["O", "18h", 0.1294, 0.8706, 0.936]], "relaxed_in": "r²SCAN", "starting_structure": "a calculated one from the Alexandria database"}, "ground_state": {"method": "r²SCAN", "program": "dft", "energy_above_hull_meV_per_atom": 65}, "notes_on_the_results": {"notes": ["Its moments are too faint for the states to be ranked, so the kind of order isn't decided.", "The polarisation is averaged over about 0.1 eV, and is negative since it favours the minority spin.", "The ground state's Fermi level lies about 0.3 eV below a gap of about 1.9 eV, with 1 hole between them for every 18 atoms. It isn't a half-metal: the majority spin has a gap of 2.16 eV, but the Fermi level lies 0.08 eV below it."]}}